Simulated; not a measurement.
{"formula": "ScPtIn", "space_group": "Pnma", "property": "electric field gradients and quadrupole couplings", "method": {"name": "r²SCAN", "program": "dft", "known_error": "These runs use's own PAW data, which differ from the ground state's."}, "notes": ["The gradients are for atoms at rest. Vzz is the tensor's principal value of largest size. A coupling is the size of eQVzz/h, for the isotope's tabulated quadrupole moment Q (Stone, IAEA, INDC(NDS)-0833, 2021).", "Spin–orbit coupling is left out, which can move the gradients at and beside Pt and In. In our tests it moved some heavy elements' by next to nothing, and Bi's in Bi₂Se₃ by over half.", "We haven't compared a gradient at Pt with measurement, so the known error doesn't cover it."], "caution": "Some of these results are doubtful; see the notes after them.", "structure": {"cell": {"a": 6.589, "b": 4.421, "c": 8.137}, "sites": [["Sc", "4c", 0.0265, 0.25, 0.1778], ["Pt", "4c", 0.2337, 0.25, 0.8857], ["In", "4c", 0.1543, 0.25, 0.5625]], "relaxed_in": "r²SCAN", "starting_structure": "a calculated one from the Alexandria database"}, "values": {"sites": {"Sc": {"Vzz_1e21_V_per_m2": 1.68, "asymmetry": 0.25, "isotope": "45Sc", "quadrupole_coupling_size_MHz": 8.96, "highest_NQR_line_MHz": 1.91}, "Pt": {"Vzz_1e21_V_per_m2": 27.7, "asymmetry": 0.44, "Vzz_axis": "at 78° to its shortest bond (to In)"}, "In": {"Vzz_1e21_V_per_m2": 12.2, "asymmetry": 0.47, "isotope": "115In", "quadrupole_coupling_size_MHz": 228, "highest_NQR_line_MHz": 37.3}}}, "ground_state": {"method": "r²SCAN", "program": "dft", "energy_above_hull_meV_per_atom": 36, "magnetic_order": "none"}, "notes_on_the_results": {"notes": ["By Löwdin's projections in the DFT code, Pt's d orbitals hold 9.05 electrons, and dxy + dx²−y² − (dxz + dyz)/2 − dz² is −0.02, with z along the axis of Vzz. These counts move charge from anions to cations, so they compare only between sites with like neighbours, and to about 0.03 electron. A positive imbalance makes Vzz more positive, but uneven p orbitals, which aren't counted, often outweigh it.", "The gradient at Pt is what is left of large parts that cancel.", "At Sc and In, a coarser mesh of k-points may change the gradient by up to a quarter, or by 0.04 × 10²¹ V/m² where it is small.", "The remaining notes are on the crystal's structure and ground state.", "The crystal lies 36 meV per atom above another structure of this formula, one from the Materials Project in space group P-62m."]}, "run_times": {"this_property": ["r²SCAN single point with electric field gradients (12 atoms, 792 k-points): 2.5 min on 4 vCPUs (Intel Xeon).", "r²SCAN single point with electric field gradients on a coarser k-mesh as a check (12 atoms, 400 k-points): 51 s on 4 vCPUs (Intel Xeon).", "r²SCAN single point (12 atoms, 400 k-points): 10 s on 16 vCPUs (AMD EPYC).", "Together these used 16 vCPU-minutes."]}}